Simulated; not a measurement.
{"formula": "C6H12CuN2O4", "space_group": "P2_1/c", "property": "electric field gradients and quadrupole couplings", "method": {"name": "r²SCAN+rVV10", "program": "dft", "known_error": "In our tests on 74 crystals, none a known magnet or with a U, 83 quadrupole couplings lay typically 10% from the measured ones, but small ones can be far off, and in four salts with nearly degenerate d orbitals Fe's Mössbauer splittings were mostly 1.6 to 3 times too large."}, "notes": ["The gradients are for atoms at rest. Vzz is the tensor's principal value of largest size. A coupling is the size of eQVzz/h, for the isotope's tabulated quadrupole moment Q (Stone, IAEA, INDC(NDS)-0833, 2021). A site's number counts its element's sites in the structure's order.", "The gradients are those of the magnetic state, whose order, uneven filling of the orbitals or slight distortion can give a site a gradient or an asymmetry that the structure's symmetry forbids. Where it makes a site's atoms differ, the largest is given. An NQR line leaves out the hyperfine field of that order, which would split it.", "Our tests had no ²H, and no ¹⁴N in a molecule. Where water or a CH₃, NH₃ or NH₄ group turns, a measured coupling is an average, and can be far smaller.", "The remaining notes are on the crystal's structure and ground state.", "r²SCAN binds monovalent Cu in oxides too weakly against divalent Cu and the metal, by about 0.1 eV for each Cu atom in our test against measurement. So it makes Cu₂O unstable against CuO and Cu, though the real one is stable.", "Without a U, the gap in r²SCAN+rVV10 of a compound with moments on an open d shell can be several times too narrow.", "r²SCAN+rVV10 can choose the wrong magnetic order, or give one to a crystal that really has none."], "caution": "The crystal's structure or ground state is in some doubt; see the notes after the results.", "values": {"sites": {"N": {"Vzz_1e21_V_per_m2": -6.71, "asymmetry": 0.4, "isotope": "14N", "quadrupole_coupling_size_MHz": 3.32, "highest_NQR_line_MHz": 2.82}, "H1": {"Vzz_1e21_V_per_m2": 3.05, "asymmetry": 0.11, "isotope": "2H", "quadrupole_coupling_size_MHz": 0.211, "highest_NQR_line_MHz": 0.164}, "H2": {"Vzz_1e21_V_per_m2": 2.74, "asymmetry": 0.05, "isotope": "2H", "quadrupole_coupling_size_MHz": 0.189, "highest_NQR_line_MHz": 0.144}, "H3": {"Vzz_1e21_V_per_m2": 2.75, "asymmetry": 0.06, "isotope": "2H", "quadrupole_coupling_size_MHz": 0.19, "highest_NQR_line_MHz": 0.145}, "H4": {"Vzz_1e21_V_per_m2": 2.64, "asymmetry": 0.06, "isotope": "2H", "quadrupole_coupling_size_MHz": 0.183, "highest_NQR_line_MHz": 0.14}, "H5": {"Vzz_1e21_V_per_m2": 2.72, "asymmetry": 0.07, "isotope": "2H", "quadrupole_coupling_size_MHz": 0.188, "highest_NQR_line_MHz": 0.144}, "H6": {"Vzz_1e21_V_per_m2": 2.71, "asymmetry": 0.07, "isotope": "2H", "quadrupole_coupling_size_MHz": 0.187, "highest_NQR_line_MHz": 0.144}, "Cu": {"Vzz_1e21_V_per_m2": -9.69, "asymmetry": 0.33, "Vzz_axis": "at 88° to its shortest bond (to O)", "isotope": "63Cu", "quadrupole_coupling_size_MHz": 51.6, "highest_NQR_line_MHz": 26.2}, "C1": {"Vzz_1e21_V_per_m2": 3.78, "asymmetry": 0.4}, "C2": {"Vzz_1e21_V_per_m2": 2.58, "asymmetry": 0.33}, "C3": {"Vzz_1e21_V_per_m2": 2.94, "asymmetry": 0.19}, "O1": {"Vzz_1e21_V_per_m2": 9.77, "asymmetry": 0.78, "isotope": "17O", "quadrupole_coupling_size_MHz": 6.04, "highest_NQR_line_MHz": 1.66}, "O2": {"Vzz_1e21_V_per_m2": -13.8, "asymmetry": 0.27, "isotope": "17O", "quadrupole_coupling_size_MHz": 8.53, "highest_NQR_line_MHz": 2.52}}}, "structure": {"cell": {"a": 7.763, "b": 5.737, "c": 8.949, "beta": 90.22}, "sites": [["N", "4e", 0.1978, 0.154, 0.8978], ["H", "4e", 0.1437, 0.2369, 0.8076], ["H", "4e", 0.2187, 0.0335, 0.5175], ["H", "4e", 0.3439, 0.23, 0.0865], ["H", "4e", 0.3702, 0.6142, 0.4411], ["H", "4e", 0.3978, 0.0102, 0.7614], ["H", "4e", 0.4105, 0.1184, 0.4226], ["Cu", "2a", 0, 0, 0], ["C", "4e", 0.1848, 0.7334, 0.2857], ["C", "4e", 0.3022, 0.5422, 0.3442], ["C", "4e", 0.2993, 0.1806, 0.4862], ["O", "4e", 0.04, 0.751, 0.3537], ["O", "4e", 0.2326, 0.6368, 0.6834]], "relaxed_in": "r²SCAN+rVV10", "starting_structure": "a measured one from the Crystallography Open Database"}, "ground_state": {"method": "r²SCAN+rVV10", "program": "dft", "energy_above_hull_meV_per_atom": 153, "magnetic_order": "antiferromagnetic", "kind_of_order_is_decided_in_this_method": false}, "notes_on_the_results": {"notes": ["By Löwdin's projections, Cu's d orbitals hold 9.33 electrons, and dxy + dx²−y² − (dxz + dyz)/2 − dz² is −0.58, with z along the axis of Vzz. These counts move charge from anions to cations, so they compare only between sites with like neighbours, and to about 0.03 electron. A positive imbalance makes Vzz more positive, but uneven p orbitals, which aren't counted, often outweigh it.", "The remaining notes are on the crystal's structure and ground state.", "Its volume ends 6% smaller than in the measured structure from which it began. The calculation leaves out thermal and zero-point expansion.", "The magnetic order is undecided, since the lowest states are too close to rank with confidence.", "The gap depends on the order: in r²SCAN+rVV10 and on the same k-points, another state, with a net moment of 1.0 μB per formula unit, has a gap that is 0.07 eV narrower."]}, "run_times": {"this_property": ["r²SCAN+rVV10 single point with electric field gradients (50 atoms, 100 k-points, spin-polarised): 53 s on 16 vCPUs (AMD EPYC).", "r²SCAN+rVV10 single point (50 atoms, 100 k-points, spin-polarised): 76 s on 16 vCPUs (AMD EPYC).", "Together these used 34 vCPU-minutes."]}}